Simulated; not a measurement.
{"formula": "ErAu", "space_group": "Pm-3m", "property": "relaxed structure and ground state", "method": {"name": "RPBE", "program": "our DFT code", "in_general": "The crystal is relaxed with density functional theory in our DFT code, a plane-wave PAW code, using RPBE, a GGA functional, with spin. DFT starts from a learned potential's guess (PET-MAD or PET-OMat) where that lies near the starting structure, and from the starting structure too where the guess goes far. A few collinear magnetic orders are tried wherever a moment survives, and the relaxation keeps the starting symmetry unless such an order lowers it. All this is at 0 K, for perfectly ordered crystals, without zero-point energy, spin–orbit coupling, a Hubbard U or long-range dispersion forces.", "caveats": ["Holding 4f in the core can leave false steps in formation energy against La and Lu, which keep it in the valence. We haven't measured them in RPBE. A frozen 4f shell overstates the lanthanides' contraction. In our r²SCAN tests against measured cells, insulators' volumes were typically 2% too large with Pr or Nd and 1 to 2% too small with Dy to Tm, against 0.5% too large with Y, La or Lu.", "Our PAW files hold the 4f electrons of Er in the core, as those of a trivalent ion, so its 4f moments and levels are left out unless a method treats that shell by name."]}, "notes": ["Er is calculated as trivalent, with its 4f electrons held in the core, so their moment and levels are left out. Its PAW file is pslibrary's, regenerated by Quantum ESPRESSO 7.5's atomic code with an added f projector that was set by agreement with VASP.", "Holding 4f in the core can leave false steps in formation energy against La and Lu, which keep it in the valence. We haven't measured them in RPBE. A frozen 4f shell overstates the lanthanides' contraction. In our r²SCAN tests against measured cells, insulators' volumes were typically 2% too large with Pr or Nd and 1 to 2% too small with Dy to Tm, against 0.5% too large with Y, La or Lu."], "structure": {"cell": {"a": 3.605}, "sites": [["Er", "1a", 0, 0, 0], ["Au", "1b", 0.5, 0.5, 0.5]], "relaxed_in": "RPBE", "starting_structure": "a measured one from the Crystallography Open Database", "before_relaxation": {"space_group": "Pm-3m", "cell": {"a": 3.535}, "sites": [["Er", "1a", 0, 0, 0], ["Au", "1b", 0.5, 0.5, 0.5]]}}, "values": {"volume_Å3_per_atom": 23.42, "density_g_per_cm3": 12.91, "formation_energy_eV_per_atom": -0.877, "band_gap_eV": 0.0, "magnetic_order_without_4f_moments": "none"}, "measured": ["Measured at an unlisted temperature: a = 3.535 Å (McMasters et al., Journal of the Less Common Metals, 1971; COD 1510124). The relaxed volume is 6.1% larger."], "notes_on_the_results": {"notes": ["Relaxed ErAu: space group Pm-3m, 2 atoms in the primitive cell, 23.42 Å³ per atom, 12.91 g/cm³", "Neighbours: Er has 8 Au at 3.12 Å and 6 Er at 3.60 Å. Au has 8 Er at 3.12 Å and 6 Au at 3.60 Å.", "Formation energy: −0.877 eV per atom, from hcp Er (space group P6_3/mmc) and fcc Au (space group Fm-3m).", "Magnetism: no moments. No lower state came from starting with parallel or opposed spins. Er's 4f moment is left out, since its 4f electrons are held in the core.", "Band gap (RPBE): none, so it is a metal. The density of states at the Fermi level, averaged over about 0.1 eV, is 0.50 per eV per atom."]}, "run_times": {"this_calculation": ["Our DFT code, RPBE single point, 10 runs: from 1 s (2 atoms, 1,372 k-points, light settings) to 9 s (4 atoms, 864 k-points, spin-polarised, light settings) on 4 vCPUs (AMD EPYC), summing to 35 s.", "Our DFT code, RPBE relaxation, 2 runs (2 atoms): 9 s (2,048 k-points, 7 steps) and 9 s (4,394 k-points, 4 steps) on 4 vCPUs (AMD EPYC).", "Our DFT code, RPBE single point with band energies (2 atoms, 11×11×11 k-mesh, bands at 176 k-points): 3 s on 4 vCPUs (AMD EPYC).", "Together these used 3.7 vCPU-minutes."]}}